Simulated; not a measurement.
{"formula": "Li7OsO6", "space_group": "P1", "property": "altermagnetism and spin splitting", "method": {"name": "r²SCAN", "program": "dft", "known_error": "Its classing of a given order agreed with a second analysis for all 137 antiferromagnets in our tests, so it is as sure as the calculated order and structure."}, "notes": ["These values belong to the calculated collinear order, which may well not be the real one, and another order would have others.", "The values leave out spin–orbit coupling.", "The remaining notes are on the crystal's structure and ground state.", "With spin–orbit coupling a gap in r²SCAN is usually too narrow, so it needn't be nearer the real one than the gap without.", "The magnetic orders were compared without spin–orbit coupling, which is strong on Os, and can change which is lowest.", "r²SCAN can choose the wrong magnetic order, or give one to a crystal that really has none."], "caution": "The crystal's structure or ground state is in some doubt; see the notes after the results.", "structure": {"cell": {"a": 5.28, "b": 5.368, "c": 5.767, "alpha": 90.95, "beta": 115.86, "gamma": 119.41}, "sites": [["Li", "1a", 0, 0, 0], ["Li", "1a", 0.04, 0.8528, 0.4264], ["Li", "1a", 0.1495, 0.2544, 0.7283], ["Li", "1a", 0.4512, 0.7512, 0.01], ["Li", "1a", 0.5921, 0.1297, 0.3782], ["Li", "1a", 0.6836, 0.3518, 0.0047], ["Li", "1a", 0.8959, 0.5978, 0.7419], ["Os", "1a", 0.3036, 0.5039, 0.3846], ["O", "1a", 0.1412, 0.7271, 0.1428], ["O", "1a", 0.1566, 0.5846, 0.6199], ["O", "1a", 0.4159, 0.3953, 0.1248], ["O", "1a", 0.4509, 0.2766, 0.6116], ["O", "1a", 0.768, 0.8648, 0.6053], ["O", "1a", 0.8484, 0.1288, 0.1793]], "relaxed_in": "r²SCAN", "starting_structure": "a calculated one from the Materials Project"}, "values": {"is_altermagnet": false, "largest_spin_moment_within_a_sphere_μB": 1.39}, "ground_state": {"method": "r²SCAN", "program": "dft", "energy_above_hull_meV_per_atom": 2, "magnetic_order": "antiferromagnetic"}, "notes_on_the_results": {"notes": ["In the calculated order, spins are opposed in all of the Os–Os pairs at 5.28 Å and in half at 5.37 Å. The real crystal's pattern can be another.", "It isn't an altermagnet, since a translation takes one spin's atoms to the other's, which makes the two spins' bands the same at every k-point. None of the orders that were searched is one.", "The remaining notes are on the crystal's structure and ground state.", "Without a U, the gap in r²SCAN of a compound with moments on an open d shell can be several times too narrow."]}}